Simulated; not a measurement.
{"formula": "Zr23S32", "space_group": "P1", "property": "band gap", "method": {"name": "HSE06, without phonons or spin–orbit coupling", "program": "dft", "known_error": "In our tests HSE06 closed several narrow gaps, of up to 0.3 eV, and an optical one of 0.75 eV. A zero can also be false where the real crystal has a lower symmetry."}, "notes": ["The calculation keeps the crystal's symmetry, so it could miss a gap that needs orbitals or charges to order, or atoms to pair."], "caution": "The crystal's structure or ground state is in some doubt; see the notes after the results.", "values": {"band_gap_eV": 0.0}, "structure": {"cell": {"a": 7.309, "b": 7.325, "c": 20.822, "alpha": 89.9, "beta": 90.27, "gamma": 90.64}, "sites": [["Zr", "1a", 0, 0, 0], ["Zr", "1a", 0.056, 0.4905, -0.0084], ["Zr", "1a", 0.0212, 0.9917, 0.2398], ["Zr", "1a", 0.0232, 0.4699, 0.5052], ["Zr", "1a", 0.0108, 0.9883, 0.499], ["Zr", "1a", 0.0337, 0.4809, 0.2435], ["Zr", "1a", 0.0391, 0.4952, 0.749], ["Zr", "1a", 0.2619, 0.2396, 0.1272], ["Zr", "1a", 0.2528, 0.2456, 0.6163], ["Zr", "1a", 0.2829, 0.7346, 0.872], ["Zr", "1a", 0.2924, 0.7278, 0.3696], ["Zr", "1a", 0.2823, 0.2558, 0.3664], ["Zr", "1a", 0.5209, 0.9778, 0.7512], ["Zr", "1a", 0.5119, 0.5068, 0.752], ["Zr", "1a", 0.5541, 0.9899, 0.9934], ["Zr", "1a", 0.547, 0.9878, 0.5028], ["Zr", "1a", 0.4952, 0.502, 0.9915], ["Zr", "1a", 0.7652, 0.7416, 0.371], ["Zr", "1a", 0.7814, 0.245, 0.6187], ["Zr", "1a", 0.7889, 0.2263, 0.8765], ["Zr", "1a", 0.7811, 0.7549, 0.1265], ["Zr", "1a", 0.7728, 0.7603, 0.6146], ["Zr", "1a", 0.7983, 0.2146, 0.1203], ["S", "1a", 0.0254, 0.4929, 0.8709], ["S", "1a", 0.0264, 0.9895, 0.8768], ["S", "1a", 0.0263, 0.9903, 0.6233], ["S", "1a", 0.0272, 0.5113, 0.6256], ["S", "1a", 0.0314, 0.4996, 0.1198], ["S", "1a", 0.052, 0.9656, 0.1214], ["S", "1a", 0.2736, 0.2399, 0.7443], ["S", "1a", 0.2696, 0.7409, 0.2492], ["S", "1a", 0.2626, 0.7547, 0.7455], ["S", "1a", 0.2728, 0.7645, -0.0007], ["S", "1a", 0.2816, 0.2258, 0.9969], ["S", "1a", 0.269, 0.7428, 0.4954], ["S", "1a", 0.2831, 0.2356, 0.493], ["S", "1a", 0.2907, 0.2362, 0.2471], ["S", "1a", 0.5126, 0.9954, 0.6255], ["S", "1a", 0.5242, 0.9886, 0.119], ["S", "1a", 0.5362, 0.4798, 0.1171], ["S", "1a", 0.5238, 0.4921, 0.6245], ["S", "1a", 0.53, 0.4883, 0.8716], ["S", "1a", 0.5256, 0.9931, 0.8715], ["S", "1a", 0.5335, 0.4853, 0.3708], ["S", "1a", 0.5286, -0.0064, 0.3748], ["S", "1a", 0.771, 0.7344, 0.2479], ["S", "1a", 0.7685, 0.719, 0.4935], ["S", "1a", 0.7686, 0.2448, 0.4947], ["S", "1a", 0.773, 0.2678, -0.0016], ["S", "1a", 0.7779, 0.7239, 0.9964], ["S", "1a", 0.7824, 0.24, 0.2435], ["S", "1a", 0.777, 0.7448, 0.7437], ["S", "1a", 0.7723, 0.2445, 0.7471], ["S", "1a", 1.021, 0.4872, 0.3723], ["S", "1a", 1.0305, -0.0104, 0.3704]], "relaxed_in": "r²SCAN", "starting_structure": "a calculated one from the Materials Project"}, "ground_state": {"method": "r²SCAN", "program": "dft", "energy_above_hull_meV_per_atom": 58, "band_gap_eV": 0.0, "magnetic_order": "none"}, "notes_on_the_results": {"notes": ["The remaining notes are on the crystal's structure and ground state.", "The crystal's relaxation moved far from the starting structure."]}, "run_times": {"this_property": ["HSE06 single point with band energies (55 atoms, 9 k-points, bands at 14 k-points): 5.2 min on 32 vCPUs (AMD EPYC)."]}}